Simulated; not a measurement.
{"formula": "Sr3IrAu", "space_group": "C2/m", "property": "Mössbauer parameters", "of": {"nucleus": "197Au"}, "method": {"name": "r²SCAN", "program": "dft", "known_error": "Those of linear gold(I) were 11 to 38% too small, and those of square-planar gold(III) up to 1.9 mm/s off, most of all where the measured one is near zero. These runs use the DFT code's usual PAW data, as the ground state did."}, "notes": ["The hyperfine field rests on the calculated magnetic order, leaves out its orbital and dipolar parts, which can be as large, and isn't given as a value. It has hardly been tested at this nucleus, and may be several times off.", "Spin–orbit coupling is left out, which can move the gradients at and beside Ir and Au. In our tests it moved some heavy elements' by next to nothing, and Bi's in Bi₂Se₃ by over half.", "The gradients are those of the magnetic state, whose order, uneven filling of the orbitals or slight distortion can give a site a gradient or an asymmetry that the structure's symmetry forbids.", "Where the asymmetry is near 1, the signs and Vzz's axis say little.", "The line was fitted to shifts from −1.47 to +2.45 mm/s, so one outside that range may be further off."], "caution": "The crystal's structure or ground state is in some doubt; see the notes after the results.", "structure": {"cell": {"a": 17.073, "b": 4.45, "c": 8.796, "beta": 92.83}, "sites": [["Sr", "4i", 0.0631, 0, 0.1816], ["Sr", "4i", 0.2383, 0, 0.8132], ["Sr", "4i", 0.3959, 0, 0.4292], ["Ir", "4i", 0.2274, 0, 0.4631], ["Au", "4i", 0.3994, 0, 0.0673]], "relaxed_in": "r²SCAN", "starting_structure": "a calculated one from the Alexandria database"}, "values": {"sites": {"Au": {"isomer_shift_mm_per_s": null, "quadrupole_splitting_mm_per_s": 1.66, "Vzz_1e21_V_per_m2": 14.1, "asymmetry": 0.81, "Vzz_axis": "towards a neighbouring Sr", "contact_hyperfine_field_T": null}}}, "ground_state": {"method": "r²SCAN", "program": "dft", "energy_above_hull_meV_per_atom": 69, "magnetic_order": "antiferromagnetic", "kind_of_order_is_decided_in_this_method": false}, "notes_on_the_results": {"notes": ["The parameters are for atoms at rest. Velocities are for the γ ray of 77.3 keV. The splitting has the sign of eQVzz, for the ground level's tabulated quadrupole moment Q of +547 mb (Stone, IAEA, INDC(NDS)-0833, 2021).", "At Au the isomer shift comes out as +6.82 mm/s.", "At Au the calculation gives a contact hyperfine field of size 6.3 T.", "The isomer shift is against a source in Pt, from the density at the nucleus by a straight line that is fitted to the measured shifts of 12 sites. It misses those by nearly a fifth of their range, so the shift isn't given as a value.", "The remaining notes are on the crystal's structure and ground state.", "The magnetic order is undecided, since the lowest states are too close to rank with confidence. DFT often gives a metal weak moments that the real one lacks, so this one's may not be real.", "Spin–orbit coupling takes the ground state's largest spin moment from 0.26 to 0.17 μB."]}, "run_times": {"this_property": ["r²SCAN single point with electric field gradients (20 atoms, 300 k-points, spin-polarised): 4.4 min on 16 vCPUs (Intel Xeon).", "r²SCAN single point with electric field gradients on a coarser k-mesh as a check (20 atoms, 150 k-points, spin-polarised): 4.5 min on 16 vCPUs (Intel Xeon).", "Together these used 2.4 vCPU-hours."]}}